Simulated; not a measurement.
{"formula": "Mg3MoO6", "space_group": "R-3", "property": "orbital make-up of the electronic states", "method": {"name": "r²SCAN, with Löwdin's projections of the states", "program": "our DFT code", "known_error": "In our tests on 61 crystals, our DFT code and VASP agreed within 0.05 eV on a centre and 1 point on a share nine times in ten, but another choice of orbitals often changes a share by 10 to 60% of itself, and typically moves a centre by 0.1 eV, or by 0.3 for an early metal's d and 0.7 for a metal's p."}, "notes": ["Our DFT code projects the states on free atoms' orbitals, made orthogonal by Löwdin's method, and our own script averages over energy, so counts and shares are approximate.", "A shell's centre is the mean energy of the middle 80% of its filled states, over all its element's atoms, and its marks are the means around their 10% and 90% points. Its count includes its share of the bonds, so a formally empty shell has one too.", "What a shell has below the lowest energy that is counted, as in the 2s bands of N, O and F, is left out, so its count can be short.", "Energies are from the valence-band top, and states are counted down to −12 eV. A shell may have gaps between its marks, so its centre is a mean and needn't be a level. Weight in a distant band can pull a mark far out, and the centre too.", "The shares of the highest filled and the lowest empty state are means over any states that are degenerate with them. Those within 0.3 eV can differ, since a flatter band nearby can outweigh that state.", "The rest of the states lies in shells that aren't named, such as most elements' outer s, or in no orbital, as between the atoms. Most metals' empty p shells aren't projected on, so their neighbours' counts and shares take in part of that weight.", "The remaining notes are on the crystal's structure and ground state.", "The gap in r²SCAN is typically 20 to 30% too narrow, by our tests."], "caution": "The crystal's structure or ground state is in some doubt; see the notes after the results.", "structure": {"cell": {"a": 8.607, "c": 10.115}, "sites": [["Mg", "18f", 0.0429, 0.2701, 0.2063], ["Mo", "3a", 0, 0, 0], ["Mo", "3b", 0, 0, 0.5], ["O", "18f", 0.0214, 0.1865, 0.8861], ["O", "18f", 0.0241, 0.1975, 0.3971]], "relaxed_in": "r²SCAN", "starting_structure": "a calculated one from the Alexandria database"}, "values": {"filled_shells": {"Mo 4d": {"electrons_per_atom": 3.3, "centre_eV": -4.38, "lower_mark_eV": -5.1, "upper_mark_eV": -2.8}, "O 2p": {"electrons_per_atom": 5.1, "centre_eV": -2.06, "lower_mark_eV": -4.6, "upper_mark_eV": -0.4}}, "shares_within_0.3_eV_of_the_valence_band_top_percent": {"O 2p": 98, "the rest": 2}, "shares_within_0.3_eV_of_the_conduction_band_bottom_percent": {"Mo 4d": 61, "O 2p": 30, "the rest": 9}, "shares_of_the_highest_filled_state_percent": {"O 2p": 99, "the rest": 1}, "shares_of_the_lowest_empty_state_percent": {"Mo 4d": 64, "O 2p": 25, "the rest": 11}}, "ground_state": {"method": "r²SCAN", "program": "our DFT code", "energy_above_hull_meV_per_atom": 61, "magnetic_order": "none"}, "notes_on_the_results": {"notes": ["The remaining notes are on the crystal's structure and ground state.", "Another structure of this formula, one from Alexandria in space group R3, lies 17 meV per atom below the crystal."]}, "run_times": {"this_property": ["Our DFT code, r²SCAN single point with density of states (20 atoms, 4×4×4 k-mesh, 9×9×9 k-mesh for the density of states): 15 s on 16 vCPUs (AMD EPYC)."]}}